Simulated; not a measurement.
{"formula": "Zn2Te3O7(TeO3)", "space_group": "Pnma", "property": "spin–orbit splittings at the band edges", "method": {"name": "r²SCAN with spin–orbit coupling", "program": "dft", "known_error": "In our tests on 11 semiconductors with no atom heavier than tellurium, r²SCAN's split-off energies were typically 5% under the measured ones (in Carrier and Wei, arXiv:cond-mat/0403409), while its gaps are usually too narrow, and its spin splittings have had only one test against measurement (Sakano et al., arXiv:1205.3005)."}, "notes": ["The bands, and so the gap, were made self-consistent with spin–orbit coupling, with no atom moved.", "The crystal has an inversion, which with time reversal keeps every level twofold, so no band's spins are split.", "Coordinates of k are in the reciprocal axes of the conventional cell.", "The remaining notes are on the crystal's structure and ground state.", "The gap in r²SCAN is typically 20 to 30% too narrow, by our tests."], "structure": {"cell": {"a": 9.077, "b": 12.122, "c": 8.551}, "sites": [["Zn", "8d", 0.0128, 0.1229, 0.0221], ["Te", "4c", 0.1083, 0.25, 0.703], ["Te", "4c", 0.3299, 0.25, 0.1773], ["Te", "8d", 0.1477, 0.5143, 0.3372], ["O", "4c", 0.1217, 0.25, 0.1633], ["O", "4c", 0.4742, 0.25, 0.6281], ["O", "8d", 0.0074, 0.628, 0.3979], ["O", "8d", 0.1173, 0.5127, 0.1194], ["O", "8d", 0.1533, 0.63, 0.8166], ["O", "8d", 0.1944, 0.1141, 0.8536]], "relaxed_in": "r²SCAN", "starting_structure": "a calculated one from the Materials Project"}, "values": {"r²SCAN_gap_without_the_coupling_eV": 3.2, "r²SCAN_gap_with_the_coupling_eV": 3.15, "valence_top_at": "Γ", "conduction_bottom_at": "near k = (0, 0, 0.25)", "valence_spin_splitting_meV": 0, "valence_spin_splitting_coefficient_α_eV_Å": 0, "conduction_spin_splitting_meV": 0, "conduction_spin_splitting_coefficient_α_eV_Å": 0}, "ground_state": {"method": "r²SCAN", "program": "dft", "energy_above_hull_meV_per_atom": 17, "magnetic_order": "none"}, "notes_on_the_results": {"notes": ["Without the coupling, neither edge is a threefold level that lies clear of the other bands, so no split-off energy is given."]}, "run_times": {"this_property": ["r²SCAN+SOC single point with band energies (64 atoms, 18 k-points, with a search for the band edges over many further k-points): 5.1 min on 16 vCPUs (Intel Xeon)."]}}